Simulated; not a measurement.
{"formula": "Zr2Ni6Al", "space_group": "P-3m1", "property": "relaxed structure and formation energy", "method": {"name": "r²SCAN", "program": "dft", "known_error": "On alloys and other crystals with few anions or none in our tests, it missed measured formation enthalpies by 0.05 eV per atom and volumes by 1.5% on average. Its competing phases and elements may have used any of our builds. Put on one zero, their energies agreed within 0.13 meV per atom in nine of ten, but about one magnetic run in fifty ended in another state."}, "notes": ["A learned potential took the relaxation's first steps, and DFT finished it. No distortion of lower symmetry was looked for, except any that an order of spins or orbitals brings, so the crystal may be unstable against one.", "The hull is built from a list of measured and predicted phases of these elements, in the same method. Most of those were relaxed by a learned potential and then loosely by DFT, which in a few left the potential's cell as it was.", "In our tests the cohesive energies of 22 transition metals missed by 0.4 eV per atom on average, and a compound carries its elements' errors in proportion.", "The states at the Fermi level are averaged over about 0.1 eV.", "The formation energy is relative to ω-Zr (lower in r²SCAN than its usual form), ferromagnetic fcc Ni and fcc Al.", "Our list of phases has no other structure of this formula, so none was compared."], "structure": {"cell": {"a": 5.047, "c": 5.428}, "sites": [["Zr", "2d", "1/3", "2/3", 0.1623], ["Ni", "6i", 0.1752, 0.8248, 0.6711], ["Al", "1a", 0, 0, 0]], "relaxed_in": "r²SCAN", "before_relaxation": {"source": "a calculated one from the Alexandria database", "space_group": "P-3m1", "cell": {"a": 5.102, "c": 5.465}, "sites": [["Zr", "2d", "1/3", "2/3", 0.1607], ["Ni", "6i", 0.1752, 0.8248, 0.6724], ["Al", "1a", 0, 0, 0]]}}, "values": {"formation_energy_eV_per_atom": -0.442, "energy_above_hull_meV_per_atom": 74, "cohesive_energy_eV_per_atom": 5.21, "band_gap_eV": 0.0, "states_at_fermi_level_per_eV_per_atom": 0.5, "unenhanced_sommerfeld_coefficient_mJ_per_K2_per_mol_of_atoms": 1.17, "density_g_per_cm3": 7.79, "volume_Å3_per_atom": 13.3, "magnetic_order": "none", "dimensions_of_bonding": 3, "is_polar": false, "nearest_neighbours_Å": {"Ni–Al": 2.35, "Zr–Ni": 2.68}, "neighbours": {"Zr": "12 Ni (6 at 2.68, 3 at 3.00 and 3 at 3.09 Å), 3 Al at 3.04 Å and 3 Zr at 3.40 Å", "Ni": "1 Al at 2.35 Å, 6 Ni (2 at 2.39, 2 at 2.41 and 2 at 2.65 Å) and 4 Zr (2 at 2.68, 1 at 3.00 and 1 at 3.09 Å)", "Al": "6 Ni at 2.35 Å and 6 Zr at 3.04 Å [icosahedron]"}, "lowest_mixture_of_other_formulas": [{"formula": "ZrNi3", "space_group": "P6_3/mmc", "share_of_atoms": 0.593, "formation_energy_eV_per_atom": -0.441, "structure_is_from": "the Materials Project"}, {"formula": "Zr6Ni16Al7", "space_group": "Fm-3m", "share_of_atoms": 0.358, "formation_energy_eV_per_atom": -0.616, "structure_is_from": "Alexandria"}, {"formula": "NiAl", "space_group": "Pm-3m", "share_of_atoms": 0.049, "formation_energy_eV_per_atom": -0.676, "structure_is_from": "the Materials Project"}], "energy_above_that_mixture_meV_per_atom": 74}, "notes_on_the_results": {"notes": ["No lower state came from starting with parallel spins."]}, "run_times": {"relaxation_and_ground_state": ["The learned potential PET-OMat, first guess at the structure, which DFT may not use (9 atoms): 12 s on 4 vCPUs (AMD EPYC).", "r²SCAN single point, 5 runs (9 atoms): from 12 s (336 k-points, light settings) to 27 s (900 k-points) on 4 vCPUs (Intel Xeon), summing to 90 s.", "r²SCAN relaxation (9 atoms, 448 k-points, 6 steps): 8 s on 16 vCPUs (AMD EPYC).", "r²SCAN single point with band energies (9 atoms, 486 k-points, bands at 195 k-points): 5 s on 16 vCPUs (AMD EPYC).", "Together these used 10 vCPU-minutes."]}}